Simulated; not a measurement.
{"formula": "NiRhPdPt", "space_group": "I-4m2", "property": "orbital make-up of the electronic states", "method": {"name": "r²SCAN, with Löwdin's projections of the states", "program": "our DFT code", "known_error": "In our tests on 61 crystals, our DFT code and VASP agreed within 0.05 eV on a centre and 1 point on a share nine times in ten, but another choice of orbitals often changes a share by 10 to 60% of itself, and typically moves a centre by 0.1 eV, or by 0.3 for an early metal's d and 0.7 for a metal's p."}, "notes": ["Our DFT code projects the states on free atoms' orbitals, made orthogonal by Löwdin's method, and our own script averages over energy, so counts and shares are approximate.", "A shell's centre is the mean energy of the middle 80% of its filled states, over all its element's atoms, and its marks are the means around their 10% and 90% points. Its count includes its share of the bonds, so a formally empty shell has one too.", "Energies are from the Fermi level, and states are counted down to −12 eV. A shell may have gaps between its marks, so its centre is a mean and needn't be a level. Weight in a distant band can pull a mark far out, and the centre too.", "Densities of states are of both spins, and are converged to about 5%, except beside narrow peaks and in dips. Those at the Fermi level are averaged over about 0.1 eV, so beside a steep edge they take in its tail.", "The rest of the states lies in shells that aren't named, such as most elements' outer s, or in no orbital, as between the atoms. Most metals' empty p shells aren't projected on, so their neighbours' counts and shares take in part of that weight.", "These states are calculated without spin–orbit coupling, which would split Pt 5d.", "The remaining notes are on the crystal's structure and ground state.", "The magnetic orders were compared without spin–orbit coupling, which is strong on Rh, and can change which is lowest.", "r²SCAN can give a metal moments that are too large, or that the real one lacks, and can choose the wrong order."], "structure": {"cell": {"a": 3.807, "c": 7.65}, "sites": [["Ni", "2a", 0, 0, 0], ["Rh", "2b", 0, 0, 0.5], ["Pd", "2c", 0, 0.5, 0.25], ["Pt", "2d", 0, 0.5, 0.75]], "relaxed_in": "r²SCAN", "starting_structure": "a calculated one from the Alexandria database"}, "values": {"filled_shells": {"Ni 3d": {"electrons_per_atom": 8.7, "centre_eV": -1.93, "lower_mark_eV": -4.0, "upper_mark_eV": -0.5}, "Rh 4d": {"electrons_per_atom": 8.2, "centre_eV": -2.66, "lower_mark_eV": -5.3, "upper_mark_eV": -0.5}, "Pd 4d": {"electrons_per_atom": 9.2, "centre_eV": -3.33, "lower_mark_eV": -5.5, "upper_mark_eV": -1.0}, "Pt 5d": {"electrons_per_atom": 8.9, "centre_eV": -3.54, "lower_mark_eV": -5.6, "upper_mark_eV": -0.8}}, "states_at_the_fermi_level_per_eV_per_atom": 0.93, "mean_states_per_eV_per_atom_in_ranges_from_the_fermi_level": {"−1.5 to 0 eV": 1.61, "−0.3 to 0 eV": 1.37, "0 to 0.3 eV": 0.78, "0 to 1.5 eV": 0.69}, "shares_at_the_fermi_level_percent": {"Ni 3d": 38, "Rh 4d": 22, "Pd 4d": 17, "Pt 5d": 17, "the rest": 6}, "states_at_the_fermi_level_per_eV_per_atom_of_its_element": {"Ni 3d": 1.4, "Rh 4d": 0.81, "Pd 4d": 0.63, "Pt 5d": 0.63}}, "ground_state": {"method": "r²SCAN", "program": "our DFT code", "energy_above_hull_meV_per_atom": 62, "magnetic_order": "ferromagnetic"}, "notes_on_the_results": {"notes": ["Within 1.5 eV of the Fermi level the density of states, per eV and atom and averaged over about 0.1 eV, is highest (1.95) at −1.35 eV. Within 1.5 eV of the Fermi level it is lowest (0.27) at the upper end of that range."]}, "run_times": {"this_property": ["Our DFT code, r²SCAN single point with density of states (4 atoms, 10×10×10 k-mesh, 19×19×19 k-mesh for the density of states, spin-polarised): 34 s on 16 vCPUs (AMD EPYC)."]}}